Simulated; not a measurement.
{"formula": "Pt2Ge", "space_group": "P-62m", "property": "Bader charges", "method": {"name": "r²SCAN, with Bader's analysis of the density", "program": "our DFT code", "known_error": "In our tests on over 100 crystals, our DFT code's and VASP's mean charges of an element differed by 0.01 e in the median, and by about 0.3 e at most, in perchlorates, where our DFT code's match a calculation with all the electrons."}, "notes": ["Sites are numbered by element in the order of the structure's list, and are given only where an element's atoms differ by 0.05 e or more.", "A Bader charge is not an oxidation state: in a salt it's usually smaller, and in an alloy it also counts how the atoms share the space.", "Our own script averages the atoms' charges, and gives any maximum of the density on a bond between two like atoms of a non-metal or metalloid to those atoms.", "Electrons between the atoms, as in an electride, count as an atom's unless the density has a maximum there.", "The values leave out spin–orbit coupling.", "The remaining notes are on the crystal's structure and ground state.", "A real form can lie above another if it is made at high pressure or temperature. DFT can also misrank two forms, as r²SCAN puts rutile above anatase, and hcp Co above bcc."], "values": {"mean_charges_e": {"Pt": -0.38, "Ge": 0.76}, "charges_of_unlike_sites_e": {"Pt1": -0.32, "Pt2": -0.44, "Ge1": 0.73, "Ge2": 0.78}, "mean_basin_volumes_Å3": {"Pt": 17.5, "Ge": 11.4}}, "structure": {"cell": {"a": 6.724, "c": 3.558}, "sites": [["Pt", "3f", 0.3783, 0, 0], ["Pt", "3g", 0.7172, 0, 0.5], ["Ge", "1a", 0, 0, 0], ["Ge", "2d", "1/3", "2/3", 0.5]], "relaxed_in": "r²SCAN", "starting_structure": "a calculated one from the Materials Project"}, "ground_state": {"method": "r²SCAN", "program": "our DFT code", "energy_above_hull_meV_per_atom": 68, "magnetic_order": "none"}, "notes_on_the_results": {"notes": ["The remaining notes are on the crystal's structure and ground state.", "The crystal lies 68 meV per atom above another structure of this formula, one built by analogy with a form of Pt₂Si, in space group I4/mmm."]}, "run_times": {"this_property": ["Our DFT code, r²SCAN single point with Bader charges (9 atoms, 896 k-points): 38 s on 4 vCPUs (Intel Xeon)."]}}